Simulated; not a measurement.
{"formula": "BiTiRuO6", "space_group": "P312", "property": "altermagnetism and spin splitting", "method": {"name": "r²SCAN", "program": "dft", "known_error": "Its classing of a given order agreed with a second analysis for all 137 antiferromagnets in our tests, so it is as sure as the calculated order and structure."}, "notes": ["These values belong to the calculated collinear order, which may well not be the real one, and another order would have others.", "The values leave out spin–orbit coupling.", "The remaining notes are on the crystal's structure and ground state.", "With spin–orbit coupling a gap in r²SCAN is usually too narrow, so it needn't be nearer the real one than the gap without.", "The magnetic orders were compared without spin–orbit coupling, which is strong on Ru, and can change which is lowest.", "r²SCAN can choose the wrong magnetic order, or give one to a crystal that really has none."], "caution": "The crystal's structure or ground state is in some doubt; see the notes after the results.", "values": {"is_altermagnet": false, "largest_spin_moment_within_a_sphere_μB": 1.54}, "structure": {"cell": {"a": 5.147, "c": 4.957}, "sites": [["Bi", "1a", 0, 0, 0], ["Ti", "1d", "1/3", "2/3", 0.5], ["Ru", "1f", "2/3", "1/3", 0.5], ["O", "6l", 0.3692, 0.0012, 0.2837]], "relaxed_in": "r²SCAN", "starting_structure": "a calculated one, made by putting other elements into a structure from the Materials Project or the Crystallography Open Database and relaxing it with the learned potential PET-OMat"}, "ground_state": {"method": "r²SCAN", "program": "dft", "energy_above_hull_meV_per_atom": 0, "magnetic_order": "antiferromagnetic"}, "notes_on_the_results": {"notes": ["In the calculated order, spins are opposed in all of the Ru–Ru pairs at 4.96 Å and in 2/3 at 5.15 Å. The real crystal's pattern can be another.", "It isn't an altermagnet, since a translation takes one spin's atoms to the other's, which makes the two spins' bands the same at every k-point. None of the orders that were searched is one.", "The remaining notes are on the crystal's structure and ground state.", "Without a U, the gap in r²SCAN of a compound with moments on an open d shell can be several times too narrow."]}}